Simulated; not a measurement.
{"formula": "Ti2PdZn", "space_group": "I4/mmm", "property": "magnetic moments under pressure", "method": {"name": "r²SCAN, from cells of slightly less and more volume with the shape and atoms relaxed, at 0 K", "program": "dft", "known_error": "In our tests of r²SCAN on three strongly magnetic metals, the net moment's fall with pressure was within 12% of the measured one in two of them, but three times too small in YFe₂, and in 29 crystals whose d ln m/d ln V was 1 or more, another meta-GGA found no magnetic order in half, and typically differed by a factor of two in the rest."}, "notes": ["The remaining notes are on the crystal's structure and ground state.", "r²SCAN can give a metal moments that are too large, or that the real one lacks, and can choose the wrong order."], "values": {"log_moment_slope_with_log_volume": 0.94, "hydrostatic_bulk_modulus_GPa": 133}, "structure": {"cell": {"a": 3.931, "c": 7.992}, "sites": [["Ti", "4d", 0, 0.5, 0.25], ["Pd", "2a", 0, 0, 0], ["Zn", "2b", 0, 0, 0.5]], "relaxed_in": "r²SCAN", "starting_structure": "a calculated one from the Open Quantum Materials Database"}, "ground_state": {"method": "r²SCAN", "program": "dft", "energy_above_hull_meV_per_atom": 50, "magnetic_order": "antiferromagnetic"}, "notes_on_the_results": {"notes": ["With 2% less and more volume (steps of 0.02 in ln V), and the shape and atoms relaxed, in the same magnetic order, the pressure changes by +2.78 and −2.55 GPa, which is a bulk modulus of 133 GPa. Each 1% of volume changes a by 0.40% and c by 0.21%.", "The integral of the spin density's size, which is 0.45 μB per atom, changes by −1.85% when squeezed and by +1.93% when stretched, so d ln m/d ln V is 0.94."]}, "run_times": {"this_property": ["r²SCAN relaxation in a fixed cell, 5 runs (8 atoms, 810 k-points, spin-polarised, 1 step): 19 to 24 s each on 16 vCPUs (Intel Xeon), summing to 1.8 min."]}}